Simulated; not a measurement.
{"formula": "KNO3", "space_group": "Pnma", "property": "the electronic and static permittivities, Born charges and optical vibrations at Γ", "method": {"name": "the dielectric response, starting from the crystal as relaxed in r²SCAN+D3", "program": "our DFT code", "run_in": "r²SCAN+D3", "as_run": ["Our DFT code calculated the response to a field and the vibrations at Γ by perturbation theory in r²SCAN+D3, for the relaxed crystal."], "by_quantity": ["birefringence: r²SCAN+D3, of the electrons alone, at long wavelengths; in size", "refractive index: r²SCAN+D3, of the electrons alone, at long wavelengths"], "in_general": "Perturbation theory gives the electronic permittivity and, except in most magnets, the Born charges. Where it can't take the ground state's functional, another stands in. Harmonic vibrations give the ions' part. Against measurements, r²SCAN's electronic permittivity was typically 5% off (HSE06's 2%), at worst 31% high or 66% low, and the top frequency 3%. Across 120 crystals, r²SCAN's static permittivity was typically 4% off below 20, and 21% above. Our DFT code gives the electrons' response and force constants. A repeat uses VASP. Our own scripts take slopes where runs give only forces or Berry phases, impose symmetry and sum rules, find the modes, and apply Gonze and Lee's formulas."}, "notes": ["Our DFT code calculated the response to a field and the vibrations at Γ by perturbation theory in r²SCAN+D3, for the relaxed crystal."], "values": {"electronic_permittivity": 2.11, "static_permittivity": 4.1, "refractive_index": 1.451, "birefringence": 0.165, "lowest_optical_vibration_at_Γ_in_cm⁻¹": 55, "highest_vibration_at_Γ_without_the_longitudinal_shift_in_cm⁻¹": 1475, "highest_vibration_at_Γ_with_the_longitudinal_shift_in_cm⁻¹": 1481}, "structure": {"cell": {"a": 6.13, "b": 5.398, "c": 9.147}, "sites": [["K", "4c", 0.2448, 0.25, 0.0834], ["N", "4c", 0.0946, 0.25, 0.7454], ["O", "4c", 0.0986, 0.25, 0.6084], ["O", "8d", 0.0946, 0.0488, 0.814]], "relaxed_in": "r²SCAN+D3", "starting_structure": "a measured one from the Crystallography Open Database"}, "notes_on_the_results": {"notes": ["Electronic permittivity ε∞, with the ions held: 1.79 along a, 2.26 along b and 2.26 along c, with a mean of 2.11. Well below the gap and above the vibrations, the mean gives a refractive index of 1.451, and the birefringence is 0.165.", "Born charges in e, as means over directions: K +1.19, N +1.70 (principal values +0.23, +2.42 and +2.45), O1 −0.96 (principal values −1.75, −0.70 and −0.44), O2 −0.97 (principal values −1.75, −0.71 and −0.44).", "Static permittivity, with the ions free and the cell held: 3.70 along a, 4.29 along b and 4.24 along c, with a mean of 4.08. Of the 1.97 that the ions add to the mean, 0.63 comes from the vibration at 129 cm⁻¹ (kinetic energy 61% K and 30% O), 0.53 from that at 165 cm⁻¹ (57% K and 36% O) and 0.50 from that at 170 cm⁻¹ (57% K and 35% O). The polar vibrations' mean frequency, weighted by what each adds and taken over inverse squares, is 156 cm⁻¹. That leaves out those under 129 cm⁻¹, which together add only 0.09.", "Optical vibrations at Γ, without the longitudinal shift, run from 55 to 1475 cm⁻¹, and number 57. The lowest one's kinetic energy is 50% O, 35% K and 14% N, and the highest one's 70% N and 30% O. With the field that a long polar wave brings, the highest frequency in any direction is 1481 cm⁻¹."]}, "run_times": {"this_calculation": ["Our DFT code, r²SCAN+D3 DFPT Γ-point phonons, permittivity and Born charges with their ground state (20 atoms, 36 k-points, further k-points of its own for the field's response): 28 s on 16 vCPUs (Intel Xeon)."]}}